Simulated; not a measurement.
{"formula": "Zr2Si", "space_group": "I4/mcm", "property": "dilute substitutional solute", "of": {"solute": "P"}, "method": {"name": "r²SCAN supercell, relaxed in a fixed cell and corrected for its strain", "program": "dft", "known_error": "In pure non-magnetic metals, plain r²SCAN missed 22 measured heats of solution by 0.13 eV on average and up to 0.5, 32 changes of volume by 0.6 Å³ and up to 3.8, with transition metals' the worst, and 18 bindings with a vacancy by 0.07 eV and up to 0.2, and all three heats at saturation were 0.3 to 0.7 eV too high; no compound was checked."}, "notes": ["One atom of P took the place of one of Si or Zr in a supercell of 48 atoms that repeats every 10.6 Å, and the atoms were relaxed in the fixed cell. Each of two unlike sites was calculated."], "structure": {"cell": {"a": 6.628, "c": 5.298}, "sites": [["Zr", "8h", 0.1575, 0.6575, 0], ["Si", "4a", 0, 0, 0.25]], "relaxed_in": "r²SCAN", "starting_structure": "a measured one from the Crystallography Open Database"}, "values": {"replaces": "Si", "heat_of_solution_from_its_element_eV": -3.64, "chemical_potential_of_the_replaced_atom_for_that_heat_from_its_element_eV": -2.48, "heat_of_solution_at_saturation_eV": -0.05, "change_of_volume_Å3_per_solute_atom": -3.2, "strongest_binding_with_a_neighbouring_vacancy_that_is_not_rare_at_that_chemical_potential_eV": 0.33, "that_vacancy_is_of": "Si"}, "ground_state": {"method": "r²SCAN", "program": "dft", "energy_above_hull_meV_per_atom": 0, "magnetic_order": "none"}, "notes_on_the_results": {"notes": ["Its heat of solution on Si is −3.64 eV, counted from black P (space group Cmce; measured enthalpies usually start from red P or else from white P, which lies higher), so dissolving it gives off heat. That is for the growth of the host that favours the solute most, with a chemical potential, counted from the element at 0 K, of −2.48 eV for Si, in equilibrium with elemental Zr. The heat would be 1.67 eV on Zr, in the growth that favours each. So those differences needn't be site preferences. The P prefers the site of Si to that of Zr by 5.63 eV where the host is grown poorest in Si, and the site of Si to that of Zr by 4.67 eV where it is poorest in Zr. At saturation the heat on Si is −0.05 eV, with chemical potentials, counted from the elements at 0 K, of −3.20 eV for P and −2.10 eV for Si, in equilibrium with solid Zr₃P from the Materials Project and solid Zr₇P₄ from the Materials Project. With little or no cost even then, it may dissolve far beyond the dilute limit, or form a compound that isn't listed.", "With the P on Si, relaxing moves the nearest atoms: 2 Si by 0.06 Å outwards; 8 Zr by 0.02 Å inwards. The P stays on the site, and as nearest neighbours has 2 Si at 2.71 Å and 8 Zr at 2.81 Å. By the cell's stress and the host's bulk modulus, each atom of P would shrink the crystal by 3.2 Å³, or 16% of a mean atom's volume. This state has no moments, and no run started with one on the solute.", "On Zr the P would change the volume by −1.4 Å³, ends 0.87 Å off the site, and has 1 Si at 2.51 Å and 4 Zr at 2.61 to 2.84 Å.", "Its binding energy with a vacancy of Si at 2.65 Å is 0.33 eV, so they attract. There the P, which is on Si, hardly moves towards the empty site or away. With other neighbours it is 0.11 eV for Zr at 2.83 Å. Each is counted from the solute and the vacancy in cells of their own, with every cell corrected for its strain. A lone vacancy takes 1.15 eV on Si and 4.51 eV on Zr, in the growth for which the heat of solution is given. A kind that takes over 0.3 eV more than the cheapest is rare, and its binding doesn't count.", "No site between the atoms was calculated. Each cell was relaxed again after the P, or a lone vacancy's neighbour, had been pushed 0.3 Å off its place, so that no symmetry could hold it. That lowered the cell's energy by 0.25 eV for the lone P on Zr, and the results above are for that form. A lower form may still have been missed. Zero-point motion and the entropy of vibrations are left out."]}, "run_times": {"this_property": ["Choice of a supercell: 3 s on 16 vCPUs (AMD EPYC).", "r²SCAN single point, 3 runs (6 atoms, 1,536 k-points): 14 to 15 s each on 4 vCPUs (AMD EPYC), summing to 43 s.", "r²SCAN single point, 14 runs: from 34 s (48 atoms, 3×3×3 k-mesh, spin-polarised) to 15 min (47 atoms, 192 k-points, spin-polarised) on 16 vCPUs (AMD EPYC), summing to 37 min.", "r²SCAN relaxation in a fixed cell, 21 runs (3×3×3 k-mesh): from 22 s (48 atoms, 4 steps) to 3.5 min (47 atoms, spin-polarised, 4 steps) on 16 vCPUs (AMD EPYC), summing to 22 min.", "Together these used 16 vCPU-hours.", "Its runs, timed or not, include those on the perfect crystal, but not any shared ones behind its elements' energies and its competing phases."]}}